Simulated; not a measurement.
{"formula": "RbTi2Br9", "space_group": "P2/c", "property": "point defect", "of": {"defect": "interstitial H"}, "method": {"name": "r²SCAN+rVV10 supercell at one k-point, searched from several starting structures in PBEsol, corrected for its size, and set against HSE06's band edges", "program": "VASP 6.6.1, with our DFT code for the band edges and the permittivity, and pydefect 0.10.1 for the correction"}, "notes": ["Charges from +1 to −1 were calculated, in a supercell of 48 atoms whose images lie 11.6 Å apart. There, at one mean-value k-point, away from Γ, VASP relaxed 13 defect structures with PBEsol, and then, with r²SCAN+rVV10, the best at each charge that the defect held. A relaxation stops, often at its first step in the second functional, once it is predicted to gain under 4 meV more in the first or 8 meV in the second, and that gain is counted. One that runs out of steps may have up to 50 meV left. The size correction (after Kumagai and Oba) uses a static permittivity of 6.6 to 10.7 by axis.", "The remaining notes are on the crystal's structure and ground state.", "The gap of a halide in r²SCAN+rVV10 is typically 25 to 35% too narrow, by our tests."], "caution": "Some of these results are doubtful; see the notes after them.", "values": {"host_band_gap_eV": 2.69, "stable_charges": [1, 0, -1], "transition_levels": [{"charges": "+1/0", "above_valence_band_eV": 1.87, "below_conduction_band_eV": 0.83}, {"charges": "0/-1", "above_valence_band_eV": 2.11, "below_conduction_band_eV": 0.58}], "formation_energy_with_fermi_level_at_valence_band_top_eV": {"+1": -0.39, "0": 1.48, "-1": 3.59}, "formation_energy_with_fermi_level_in_mid_gap_eV": 0.96, "growth_for_these_energies": {"favours_the_defect": "most", "chemical_potentials_from_elements_at_0_K_eV": {"H": -0.71}, "in_equilibrium_with": ["H₂ gas at 1000 K and 1 bar"]}, "unpaired_electrons": {"+1": 0, "0": 1, "-1": 2}, "capture_of_a_carrier": {"charge_before": 0, "captures": "hole", "zero_phonon_line_eV": 1.87, "relaxation_energy_eV": 0.34, "mean_phonon_energy_meV": null, "huang_rhys_factor": null, "classical_barrier_to_nonradiative_capture_eV": null, "emission_peak_if_radiative_eV": 1.53, "emission_width_at_300_K_eV": 0.32}}, "structure": {"cell": {"a": 9.571, "b": 6.518, "c": 12.564, "beta": 113.09}, "sites": [["Rb", "2e", 0, 0.0856, 0.25], ["Ti", "4g", 0.3233, 0.245, 0.6321], ["Br", "2f", 0.5, 0.4571, 0.25], ["Br", "4g", 0.1067, 0.3985, 0.6534], ["Br", "4g", 0.2036, 0.0782, 0.0553], ["Br", "4g", 0.2944, 0.4022, 0.4541], ["Br", "4g", 0.4112, 0.0904, 0.8443]], "relaxed_in": "r²SCAN+rVV10", "starting_structure": "a guess, made by putting other elements into another crystal's structure, and relaxing or resizing it with learned potentials"}, "ground_state": {"method": "r²SCAN+rVV10", "program": "our DFT code", "energy_above_hull_meV_per_atom": 5, "magnetic_order": "none"}, "notes_on_the_results": {"notes": ["Aligned by the mean electrostatic potential, HSE06's valence-band top lies 0.44 eV below r²SCAN+rVV10's, and its conduction-band bottom 0.43 eV above r²SCAN+rVV10's, whose gap is 1.82 eV with the supercell's settings. Unless it is said below, a deep level stays put while those edges move, so its depth changes by that edge's shift.", "At a charge of +1, it has 2 Br at 1.62 to 1.86 Å. At a charge of 0, with one unpaired electron and 72% of the atoms' spin on two Ti, it has 2 Br at 1.67 to 1.75 Å. At a charge of −1, with two unpaired electrons and 91% of the atoms' spin on four Ti, it has 2 Br at 1.67 to 1.72 Å.", "At a charge of 0 the defect can capture a hole from the valence-band top, which frees 1.87 eV. The atoms then rearrange, by 11.7 amu^½ Å in mass-weighted distance, and give 0.34 eV to phonons, so the emission peaks at 1.53 eV. Of that relaxation, 0.21 eV is the correction for the cell's size, mostly for the ions' polarisation beyond it. The motion and its forces are only those within the cell. An atom moves by 1.5 Å or more, so that distance is too long if a like site lies nearer. By the forces that set off that motion, the phonons' mean energy is 27 meV, and so the Huang–Rhys factor is 13. That makes the band 0.22 eV wide at half its height in the cold, and 0.32 eV at 300 K. The two states' parabolas cross 1.7 eV up, which is the classical barrier to capture without light. Any error in HSE06's gap passes into these energies. One pair of parabolas doesn't describe so long a move, so the phonons' energy, the Huang–Rhys factor and the barrier can't be trusted. The hole is taken from its band's edge, though by this method it first traps itself in this crystal, by 0.25 eV, which would lower the zero-phonon line by as much. In our tests in GaN, this method's emission peaks were 0.15 to 0.9 eV too low.", "H is bonded at −1 as it is at +1, so it isn't a hydride there, and the two electrons are on the host.", "H₂ is taken as no richer than at 1000 K and 1 bar, and all else is at 0 K. Steam and hydrogen's other gaseous compounds are counted only as solids at 0 K, so in a crystal that hydrogen reduces easily the true formation energy is higher. With the Fermi level less than 0.39 eV above the valence-band top its energy is below zero, so it would form until it had pushed the Fermi level back.", "Each charge's spin was chosen at a k-point that splits degenerate levels, and in PBEsol unless another came close there, so a higher one may be the true one. Only its likeliest places were calculated, so a lower one may have been missed. Only the nearest neighbours are listed, so longer bonds may be left out. HSE06 often makes so wide a gap too narrow, by a few tenths of an eV or, in the widest, by over 2 eV, so levels may lie further from one edge or both than is given, and one just inside the true gap may be missed. The edges' error also passes into the formation energies of charged states, and of those with a shallow or localised carrier."], "on_the_method": {"known_error": "This sort of defect wasn't checked systematically, but donors' levels deeper than 0.1 eV were 0.4 eV from measured ones on average, and anion vacancies' 0.6 eV; formation energies were 0.5 eV off for Schottky and Frenkel pairs, nearly all in halides, and a like calculation of neutral oxygen vacancies was 0.8 eV off."}}, "run_times": {"this_property": ["Our DFT code, r²SCAN single point (24 atoms, 12 k-points): 10 s on 4 vCPUs (Intel Xeon).", "Our DFT code, r²SCAN single point (24 atoms, 60 k-points): 14 s on 16 vCPUs (Intel Xeon).", "Our DFT code, r²SCAN single point with band energies, 4 runs (24 atoms): from 10 s (45 k-points, bands at 4 k-points) to 16 s (12 k-points, bands at 55 k-points) on 16 vCPUs, summing to 54 s.", "Our DFT code, HSE06 single point with band energies (24 atoms, 12 k-points, bands at 3 k-points): 2.4 min on 32 vCPUs (Intel Xeon).", "Our DFT code, r²SCAN DFPT Γ-point phonons, permittivity and Born charges with their ground state (24 atoms, 24 k-points, further k-points of its own for the field's response): 94 s on 16 vCPUs (AMD EPYC).", "pydefect, finite-size charge corrections, 15 runs: 2 to 3 s each on 4 vCPUs, summing to 35 s.", "Its runs, timed or not, include those on the perfect crystal, and any on an element, but not those behind its hull of competing phases."]}}